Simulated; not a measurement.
{"formula": "NaTlCa2Br6", "space_group": "R3", "property": "refractive index and optical absorption", "method": {"name": "r²SCAN+rVV10 by independent particles, moved to HSE06's gap, without excitons, local fields, phonons or spin–orbit coupling", "program": "dft", "known_error": "In our tests on 54 crystals with direct gaps over 1.2 eV, it missed the refractive index measured below the gap by 3% on average, while Abbe numbers were about a quarter too high, and absorption near the edge was often only half the measured."}, "notes": ["If p, d or f levels of Tl form a band edge, spin–orbit coupling mixes them, which can brighten a weak or forbidden transition, though not one that parity forbids, and can shrink the spread between polarisations.", "The onsets share the error of HSE06's gap. In our tests on ten halides of Tl or Pb, HSE06 without spin–orbit coupling missed the measured gap by 0.3 eV on average, either way.", "In our tests on five halides of Tl or Pb, HSE06's gap with the coupling was 0.4 to 1.0 eV narrower than the measured one.", "Coordinates of k are in the reciprocal axes of the conventional cell.", "The remaining notes are on the crystal's structure and ground state.", "Without spin–orbit coupling, the gap in r²SCAN+rVV10 of a halide of Tl or Pb is typically about 10% too narrow.", "With spin–orbit coupling a gap in r²SCAN+rVV10 is usually too narrow, so it needn't be nearer the real one than the gap without."], "caution": "Some of these results are doubtful; see the notes after them.", "structure": {"cell": {"a": 7.589, "c": 19.61}, "sites": [["Na", "3a", 0, 0, 0], ["Tl", "3a", 0, 0, 0.4806], ["Ca", "3a", 0, 0, 0.2016], ["Ca", "3a", 0, 0, 0.6936], ["Br", "9b", 0.0344, 0.3438, 0.2745], ["Br", "9b", 0.082, 0.735, 0.7731]], "relaxed_in": "r²SCAN+rVV10", "starting_structure": "a calculated one from the Alexandria database"}, "values": {"refractive_index_at_long_wavelengths": 1.82, "electronic_permittivity": 3.32, "refractive_index_at_589_nm": 1.87, "refractive_index_at_589_nm_by_polarisation": {"across c": 1.88, "along c": 1.85}, "birefringence_at_long_wavelengths": 0.025, "birefringence_at_589_nm": 0.028, "abbe_number": 27, "onset_of_direct_absorption_at_1_per_μm_eV": 4.85, "onset_above_band_gap_eV": 0.05, "onset_of_direct_absorption_at_10_per_μm_eV": 5.38, "direct_absorption_at_589_nm_per_μm": 0, "efficiency_of_an_ideal_solar_cell_0.5_μm_thick_by_direct_absorption_percent": 0.0}, "ground_state": {"method": "r²SCAN+rVV10", "program": "dft", "energy_above_hull_meV_per_atom": 36, "magnetic_order": "none"}, "notes_on_the_results": {"notes": ["Every transition is moved up by 0.56 eV, which makes the least direct gap 4.80 eV, as in HSE06. That is also its band gap.", "The transition across r²SCAN+rVV10's least direct gap, at the zone-boundary point k = (0, 0, 1.5), is weak: its Kane energy 2|p|²/m is 0.78 eV, as a mean over polarisations (0.00 across c and 2.3 along c). The first transition at that point whose mean Kane energy is 1 eV or more lies 0.80 eV higher.", "Some polarisation reaches 1 per μm at 4.80 eV, and at 5.25 eV all of them do, a spread of 0.45 eV. By axis, it is first reached at 5.25 eV across c and 4.80 eV along c.", "Up to 12 eV, the mean ε₂, smoothed by 0.1 eV, has peaks of 5.5 at 6.4 eV, 5.6 at 7.3 eV and 3.6 at 9.5 eV.", "Spin–orbit coupling, which is left out, narrows the least direct gap by 0.24 eV, and may move the onsets by as much."]}, "run_times": {"this_property": ["HSE06 single point with band energies (10 atoms, 16 k-points, bands at 3 k-points): 16 s on 16 vCPUs (AMD EPYC).", "r²SCAN+rVV10 single point with independent-particle optics (10 atoms, 4×4×4 k-mesh, 109 bands, k·p interpolation between the k-points): 73 s on 4 vCPUs (AMD EPYC).", "r²SCAN+rVV10 single point with independent-particle optics (10 atoms, 4×4×4 k-mesh, 1 k-point for the optics, 37 empty bands): 56 s on 4 vCPUs (AMD EPYC).", "Together these used 13 vCPU-minutes."]}}